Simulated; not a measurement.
{"formula": "Co12P7", "space_group": "P-6", "property": "surface energy and work function", "of": {"face": "(1 0 -1 0)", "terminations": ["half a plane of P, with Co at 0.57 Å, P at 1.10 Å and Co at 1.51 Å beneath it as cut", "half a plane of P, with Co at 0.25 Å, Co at 0.71 Å, P at 0.95 Å and Co at 1.13 Å beneath it as cut"]}, "method": {"name": "r²SCAN on a slab", "program": "dft"}, "notes": ["The cut leaves half of one plane on each side, and a face that ends in a whole plane can have very different values.", "The cut breaks 32.4 Co–P (2.13 to 2.48 Å) and 28.8 Co–Co (2.58 to 2.79 Å) bonds per nm², for the two new faces together.", "The slab's two sides differ, so its energy and stress are their means, and any pair of numbers is in the order of the terminations.", "The slab is bare and stoichiometric. A learned potential (PET-OMat) chose its cut and starting positions, from which r²SCAN relaxed it, with its middle held.", "The remaining notes are on the crystal's structure and ground state.", "r²SCAN puts the magnetic metals Cr, Fe and Co too low in energy beside many of their compounds, so one that has been made can seem unstable, most of all where that element is among its competing phases.", "r²SCAN can give a metal moments that are too large, or that the real one lacks, and can choose the wrong order."], "caution": "Some of these results are doubtful; see the notes after them.", "structure": {"cell": {"a": 8.349, "c": 3.326}, "sites": [["Co", "3j", 0.0097, 0.265, 0], ["Co", "3j", 0.1332, 0.6314, 0], ["Co", "3k", 0.192, 0.1928, 0.5], ["Co", "3k", 0.5276, 0.1351, 0.5], ["P", "1a", 0, 0, 0], ["P", "3j", 0.4421, 0.2806, 0], ["P", "3k", 0.1579, 0.4477, 0.5]], "relaxed_in": "r²SCAN", "starting_structure": "a calculated one from the Open Quantum Materials Database", "slab": {"atoms": 76, "thickness_A": 14.5, "surface_cell": {"a": 6.65, "b": 8.35, "gamma": 90.0}}}, "values": {"mean_surface_energy_J_per_m2": null, "work_function_eV": null}, "ground_state": {"method": "r²SCAN", "program": "dft", "energy_above_hull_meV_per_atom": 71, "magnetic_order": "antiferromagnetic"}, "notes_on_the_results": {"notes": ["Those differ slightly, which adds to the error of any difference between the runs, and can by itself fail a check.", "The slab, or the cell that it's set against, may not have kept the crystal's state of spins and orbitals. More than 3.5 Å below the face, neighbouring atoms move 0.5 Å against each other as the slab relaxes, so it may no longer be a piece of this crystal. So its figures are unreliable, and none is given as a value."], "on_the_method": {"known_error": "None applies, since it gives no value."}}, "run_times": {"this_property": ["The learned potential PET-OMat, first guess at the structure, which DFT may not use (38 atoms): 9 s on 4 vCPUs (Intel Xeon).", "The learned potential PET-OMat, screening and relaxations of candidate slabs, 2 runs (at most 96 atoms): 55 s (1 face) and 1.7 min (2 faces) on 16 vCPUs (Intel Xeon).", "r²SCAN relaxation in a fixed cell (76 atoms, 30 k-points, spin-polarised, cell with vacuum, 6 steps): 2.4 h on 16 vCPUs (AMD EPYC).", "r²SCAN single point, 5 runs (spin-polarised): from 83 s (38 atoms, 490 k-points) to 13 min (76 atoms, 63 k-points, cell with vacuum) on 16 vCPUs (AMD EPYC), summing to 31 min.", "r²SCAN relaxation in a fixed cell, 2 runs (76 atoms, spin-polarised, cell with vacuum): 4.3 min (25 k-points, 6 steps) and 29 min (30 k-points, 14 steps) on 16 vCPUs (AMD EPYC).", "Together these used 57 vCPU-hours.", "These runs were for 3 cuts of its faces together."]}}